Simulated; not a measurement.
{"formula": "Na2Yb(CO3)2F", "space_group": "C2/c", "property": "effective masses", "method": {"name": "r²SCAN without spin–orbit coupling or phonons, as the bare bands' conductivity masses, averaged over each edge's carriers at 300 K", "program": "The DFT code and BoltzTraP2 26.3.1"}, "notes": ["A carrier's mass is the harmonic mean over directions.", "The distance to the next band is the least at one k-point, among the states within 0.1 eV of the edge.", "A density-of-states mass is that of one band with both spins which would hold as many carriers.", "Spin–orbit coupling on its heavy atoms can change the masses markedly.", "The moments are held in their order, which a real crystal may have lost at 300 K. Another order, even of nearly the same energy, can halve or double a heavy mass.", "Values are capped at 50 mₑ. A heavier mass is only rough, and the interpolation's noise can make it far too light.", "Coordinates of k are in the reciprocal axes of the conventional cell.", "The remaining notes are on the crystal's structure and ground state.", "r²SCAN binds trivalent Yb too weakly, by about 0.6 eV for each Yb atom beyond its usual error, and divalent YbCl₂ by 0.4, in our tests against measurement. It also puts Yb's filled 4f levels too high, which narrows the gap of a compound of divalent Yb or closes it.", "Beside the open 4f shell of trivalent Ce, Eu or Yb, the gap in r²SCAN usually opens at the 4f levels, and was 4 to 8 times too narrow in our tests on five oxides.", "r²SCAN can choose the wrong magnetic order, or give one to a crystal that really has none."], "caution": "Some of these results are doubtful; see the notes after them.", "structure": {"cell": {"a": 17.313, "b": 6.052, "c": 11.199, "beta": 92.73}, "sites": [["Na", "8f", 0.1113, 0.0936, 0.3779], ["Na", "8f", 0.2543, 0.0951, 0.1367], ["Yb", "8f", 0.06, 0.3402, 0.6268], ["C", "8f", 0.0601, 0.2074, 0.1145], ["C", "8f", 0.2086, 0.4155, 0.5825], ["O", "8f", 0.0031, 0.3206, 0.0654], ["O", "8f", 0.0746, 0.0126, 0.0807], ["O", "8f", 0.1006, 0.3053, 0.1974], ["O", "8f", 0.154, 0.4176, 0.4978], ["O", "8f", 0.1949, 0.2989, 0.6761], ["O", "8f", 0.2307, 0.0279, 0.9273], ["F", "8f", 0.059, 0.2498, 0.8189]], "relaxed_in": "r²SCAN", "starting_structure": "a calculated one from the Materials Project"}, "values": {"electron_mass_mₑ": "over 50", "electron_masses_by_direction_mₑ": {"along b": "over 50", "along c": "over 50", "normal to the bc plane": "over 50"}, "electron_density_of_states_mass_mₑ": 21, "effective_density_of_conduction_states_at_300_K_per_cm3": 2.4e+21, "conduction_bottom_at": "zone-boundary point k = (0.5, 0.5, 0)", "distance_to_the_next_conduction_band_of_its_spin_eV": 0.0, "distance_to_the_conduction_bottom_of_the_other_spin_eV": 4.8, "hole_mass_mₑ": "over 50", "hole_masses_by_direction_mₑ": {"along b": 34, "at 17° from a": "over 50", "at 17° from the normal to the ab plane": "over 50"}, "hole_density_of_states_mass_mₑ": 14, "effective_density_of_valence_states_at_300_K_per_cm3": 1.4e+21, "valence_top_at": "Γ", "distance_to_the_next_valence_band_of_its_spin_eV": 0.0, "distance_to_the_valence_top_of_the_other_spin_eV": 0.09}, "ground_state": {"method": "r²SCAN", "program": "dft", "energy_above_hull_meV_per_atom": 14, "magnetic_order": "ferromagnetic", "kind_of_order_is_decided_in_this_method": false}, "notes_on_the_results": {"notes": ["Electrons, whose edge lies at the zone-boundary point k = (0.5, 0.5, 0): 52 mₑ along b, 410 along c and 1800 normal to the bc plane, with a harmonic mean of 140. Their density-of-states mass, that of one band with both spins which would hold as many carriers as all their valleys do, is 20.8 mₑ. At the edge's own wavevector, the next band of its spin lies 0.01 eV higher. Among the states within 0.1 eV of the edge, that vertical distance falls to zero. The other spin's edge lies about 4.80 eV higher.", "Holes, whose edge lies at Γ: 34.5 mₑ along b, 140 at 17° from a and 240 at 17° from the normal to the ab plane, with a harmonic mean of 75. Their density-of-states mass, that of one band with both spins which would hold as many carriers as all their valleys do, is 14.3 mₑ. At the edge's own wavevector, the next band of its spin lies 0.02 eV lower. Among the states within 0.1 eV of the edge, that vertical distance falls to zero. The other spin's edge lies about 0.09 eV lower.", "HSE06 puts the conduction bottom at zone-boundary point k = (0.5, 0.5, −0.5), so the electrons' masses may differ from these.", "HSE06 puts the valence top at zone-boundary point k = (0.5, 0.5, −0.5), so the holes' masses may differ from these.", "The gap of these bands, 0.68 eV, is well under HSE06's, 4.14, so their edges may be other states than the real ones, or have other shapes.", "The remaining notes are on the crystal's structure and ground state.", "The magnetic order is undecided, since the lowest states are too close to rank with confidence."], "on_the_method": {"known_error": "We have no test on magnets or on bands as narrow as its electrons' and holes', whose masses depend strongly on the functional, and whose real carriers often hop as small polarons."}}, "run_times": {"this_property": ["r²SCAN single point with band energies, 6 runs (48 atoms, 72 k-points, spin-polarised): from 67 s (bands at 33 k-points) to 4.8 min (bands at 160 k-points) on 16 vCPUs (AMD EPYC), summing to 16 min.", "BoltzTraP2, band interpolation and Boltzmann transport (48 atoms, 18 bands, 38 irreducible k-points): 4 s on 4 vCPUs (Intel Xeon).", "Together these used 4.4 vCPU-hours."]}}